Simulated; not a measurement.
{"formula": "Ba2AlSi", "space_group": "P2_1/m", "property": "orbital make-up of the electronic states", "method": {"name": "r²SCAN, with Löwdin's projections of the states", "program": "our DFT code", "known_error": "In our tests on 61 crystals, our DFT code and VASP agreed within 0.05 eV on a centre and 1 point on a share nine times in ten, but another choice of orbitals often changes a share by 10 to 60% of itself, and typically moves a centre by 0.1 eV, or by 0.3 for an early metal's d and 0.7 for a metal's p."}, "notes": ["Our DFT code projects the states on free atoms' orbitals, made orthogonal by Löwdin's method, and our own script averages over energy, so counts and shares are approximate.", "A shell's centre is the mean energy of the middle 80% of its filled states, over all its element's atoms, and its marks are the means around their 10% and 90% points. Its count includes its share of the bonds, so a formally empty shell has one too.", "Energies are from the Fermi level, and states are counted down to −17 eV. A shell may have gaps between its marks, so its centre is a mean and needn't be a level. Weight in a distant band can pull a mark far out, and the centre too.", "Densities of states are of both spins, and are converged to about 5%, except beside narrow peaks and in dips. Those at the Fermi level are averaged over about 0.1 eV, so beside a steep edge they take in its tail.", "The rest of the states lies in shells that aren't named, such as most elements' outer s, or in no orbital, as between the atoms. Most metals' empty p shells aren't projected on, so their neighbours' counts and shares take in part of that weight.", "The empty d shell of Ba is projected on for the shares, and not for the counts.", "The d shell of Ba is wide enough to take in part of the neighbours' states, so its weight at the Fermi level can be too high.", "These states are calculated without spin–orbit coupling, which would split Ba 5p."], "caution": "The crystal's structure or ground state is in some doubt; see the notes after the results.", "values": {"filled_shells": {"Ba 5p": {"electrons_per_atom": 6.0, "centre_eV": -14.11, "lower_mark_eV": -14.4, "upper_mark_eV": -13.9}, "Al 3p": {"electrons_per_atom": 2.7, "centre_eV": -1.95, "lower_mark_eV": -7.9, "upper_mark_eV": -0.5}, "Si 3p": {"electrons_per_atom": 3.7, "centre_eV": -1.81, "lower_mark_eV": -4.5, "upper_mark_eV": -0.6}}, "states_at_the_fermi_level_per_eV_per_atom": 0.4, "mean_states_per_eV_per_atom_in_ranges_from_the_fermi_level": {"−1.5 to 0 eV": 0.65, "−0.3 to 0 eV": 0.27, "0 to 0.3 eV": 0.59, "0 to 1.5 eV": 0.76}, "shares_at_the_fermi_level_percent": {"Ba 5d": 59, "Al 3p": 25, "Si 3p": 8, "the rest": 8}, "states_at_the_fermi_level_per_eV_per_atom_of_its_element": {"Ba 5d": 0.46, "Al 3p": 0.4, "Si 3p": 0.13}}, "structure": {"cell": {"a": 6.832, "b": 4.331, "c": 9.901, "beta": 107.88}, "sites": [["Ba", "2e", 0.2051, 0.25, 0.4272], ["Ba", "2e", 0.7171, 0.25, 0.9313], ["Al", "2e", 0.6688, 0.25, 0.2748], ["Si", "2e", 0.1622, 0.25, 0.7825]], "relaxed_in": "r²SCAN", "starting_structure": "a calculated one from the Alexandria database"}, "ground_state": {"method": "r²SCAN", "program": "our DFT code", "energy_above_hull_meV_per_atom": 39, "magnetic_order": "ferromagnetic", "kind_of_order_is_decided_in_this_method": false}, "notes_on_the_results": {"notes": ["Within 1.5 eV of the Fermi level the density of states, per eV and atom and averaged over about 0.1 eV, is highest (1.11) at −0.65 eV. It stays above half of that from −1.03 to −0.43 eV. Within 1.5 eV of the Fermi level it is lowest (0.24) at −0.25 eV.", "The remaining notes are on the crystal's structure and ground state.", "The magnetic order is undecided, since a rougher run with opposed spins, which are slight within the atomic spheres, ended near or below parallel spins and wasn't followed up. DFT often gives a metal weak moments that the real one lacks, so this one's may not be real."]}, "run_times": {"this_property": ["Our DFT code, r²SCAN single point with density of states, 2 runs (8 atoms, 192 k-points, 1,050-point k-mesh for the density of states, spin-polarised): 71 s to 1.9 min each on 16 vCPUs (Intel Xeon).", "Of these, the runs added for the analysis of the shells (methods run: r²SCAN) used 19 vCPU-minutes.", "Of these, the runs added for the analysis of the Fermi level (methods run: r²SCAN) used 30 vCPU-minutes.", "A calculation may also rest on runs that weren't added for it."]}}